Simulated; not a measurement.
{"step": "Al(CH3)3Br* + TiBr3* → Al(CH3)2Br* + Ti(CH3)Br3*", "face": "Al₃Ti(110)", "about": "Part of a network of reactions for the thermal atomic layer deposition of Al3Ti on itself. The slab was cut from the crystal at rev-vdW-DF2's lattice (a = 3.833, c = 8.610 Å), and is 8.1 Å thick, with its lowest 57% of atoms held and Al outermost. In rev-vdW-DF2 it had the lowest surface energy of 23 endings of 9 low-index faces that aren't polar, each in its smallest cell, at chemical potentials midway between those of the film's equilibria with its two neighbouring solids. In rev-vdW-DF2's tests of this slab with Cl, CO and an adatom, a finer k-mesh than the energies' moved an energy of adsorption by up to 0.03 eV (1.9%), a wider cell (where the site was the same) by 0.007 eV (0.5%), and more held layers by 0.07 eV (4.5%), where the percentages are of those energies' mean size.", "method": "Plane-wave PAW DFT in our DFT code. rev-vdW-DF2 made the structures and vibrations, from starts that learned potentials proposed, and r²SCAN+rVV10, optB88-vdW and RPBE are single points on those structures. optB88-vdW is close kin to rev-vdW-DF2, so their agreement shows little, and RPBE has no dispersion, so it binds large fragments too weakly. A star marks what is adsorbed. Each fragment is alone in its cell on a clean face, where a film that grows is crowded and rough. Energies are electronic, with no zero-point energy unless they say so. The slab is Al66Ti18, with its lowest 48 atoms held, in a cell of 1.40 nm² by 27.5 Å, with a dipole correction. Its k-mesh is 2×2 shifted for structures and 3×3 shifted for energies, which are extrapolated from a Gaussian smearing of 0.2 eV. Each energy had a search for lower electronic states. rev-vdW-DF2's also tested for a magnet, and the other methods have spin only where it found one. Wavenumbers are with the slab held still, so by the reduced mass the stretch of a bond to one of its atoms is too low, by up to about half where that atom is much the lighter. Reactants and products are each at their lowest found, and apart, from runs that aren't among those timed here. Atoms count as bonded within 1.22 times the sum of their covalent radii plus 0.1 Å, and hollows of different stacking aren't told apart.", "search": "The learned potential PET-MAD began 18 scans and 40 guesses with the bonds half made, and refined the lowest. Another learned potential climbed from 32 copies of the lowest tops. DFT tried 2 of the lowest paths, and a lower one may exist. Moves between sites and conformers are taken to be faster than the step. One calculator jumped between all these structures, which is the likely cause of any warning on its trajectory's energy.", "known_errors": ["Against 15 barriers of small molecules on Ru, Rh, Ir and NiAl, derived from measurements (three are those of functionals that match molecular beams, one of them RPBE), the mean absolute error was 0.41 eV (46% of the mean size) in rev-vdW-DF2, 0.50 (55%) in r²SCAN+rVV10, 0.35 (39%) in optB88-vdW and 0.16 (18%) in RPBE. On average rev-vdW-DF2 put the 7 from the gas 0.56 eV (77%) too low, the 5 splittings on the surface 0.29 eV (31%) too low and the 3 recombinations 0.28 eV (22%) too high. In rev-vdW-DF2, 29 differences between them of over 0.2 eV (0.87 on average) were 58% off, and 86% had the right sign. So rev-vdW-DF2 missed our pass mark (0.2 eV and 25%, with differences under 50% off and 85% right in sign). RPBE met it. Trends between faces are barely tested. No measured case had a halogen, a precursor or a large ligand, or was on Mo or a silicide.", "In all 26 whole reactions that were checked against tabulated enthalpies (of metal halides, carbonyls and RuO₄), all four methods put the way from the gaseous precursor to the film too far uphill, by a mean 1.6 to 1.9 eV a molecule (47% to 57% of the mean size). Their spread doesn't show this error, and how it's shared among the steps is unknown.", "A random 162 steps were searched again on PET-MAD alone, about three times as hard and from another seed. In rev-vdW-DF2 its top was over 0.1 eV lower (about 14% of a typical barrier) in 24, and that much higher in 11. Only 10 of the lower ones were converged saddles that lead to the products, and those were at most 0.5 eV lower.", "As a test of the program alone, VASP made r²SCAN+rVV10 single points on the same structures for 1099 steps of smaller fragments without spin. Its barriers differed from our DFT code's by a mean 0.004 eV (0.6% of their mean size), and by at most 0.03."], "outcome": "The top is a saddle that was converged on DFT's forces, with a negative curvature along its mode. DFT relaxations from its two sides gave the structures before and after it. Those could stop at 0.05 eV/Å, so either may be a shelf and no true minimum. It's the highest point of a path of several stages, not all of which DFT followed.", "top_above_the_reactants_eV": {"rev-vdW-DF2": 0.17, "r²SCAN+rVV10": 0.18, "optB88-vdW": 0.13, "RPBE": 0.43, "range": "0.30 eV, 132% of their mean size (0.05 eV without RPBE)"}, "reaction_energy_eV": {"rev-vdW-DF2": -0.62, "r²SCAN+rVV10": -0.56, "optB88-vdW": -0.48, "RPBE": -0.19, "range": "0.43 eV, 93% of their mean size (0.14 eV without RPBE)", "signs": "agree"}, "rates": {"about": "By transition-state theory, at kT/h over the highest in free energy of the top and the two sides, with no tunnelling, diffusion or count of equivalent paths. Where two fragments meet, a constant is per site, and is to be multiplied by both coverages. The adsorbate's atoms vibrate harmonically on a rigid slab, with imaginary modes and those under 50 cm⁻¹ raised to that, which understates the entropy of what is loosely bound.", "°C": [200, 300, 400], "forward": {"rev-vdW-DF2_zero_point_change_to_the_top_eV": 0.01, "rev-vdW-DF2_prefactor_over_the_top_at_300_°C_per_s": "3.4e+11", "log10_rate_constant_per_s": {"rev-vdW-DF2": [9.6, 10.0, 10.2], "r²SCAN+rVV10": [9.6, 9.9, 10.1], "optB88-vdW": [10.0, 10.3, 10.5], "RPBE": [6.9, 7.7, 8.2], "range": [3.1, 2.6, 2.3], "range_without_RPBE": [0.4, 0.4, 0.4]}}, "backward": {"rev-vdW-DF2_zero_point_change_to_the_top_eV": 0.0, "rev-vdW-DF2_prefactor_over_the_top_at_300_°C_per_s": "1.1e+13", "log10_rate_constant_per_s": {"rev-vdW-DF2": [4.6, 6.1, 7.1], "r²SCAN+rVV10": [5.1, 6.5, 7.5], "optB88-vdW": [6.5, 7.7, 8.5], "RPBE": [6.4, 7.6, 8.4], "range": [1.9, 1.6, 1.4], "range_without_RPBE": [1.9, 1.6, 1.4]}}}, "in_rev-vdW-DF2": {"apart": {"Al(CH3)3Br*": "Br to 1 Al", "TiBr3*": "Ti to 4 Al and 1 Ti; Br to 1 Al (×3)", "Al(CH3)2Br*": "Al to 4 Al and 1 Ti; Br to 2 Al", "Ti(CH3)Br3*": "Ti to 4 Al and 1 Ti; Br to 1 Al (×3); C to 1 Al"}, "along_the_path": {"before": {"eV_against_the_top_on_the_structures_mesh": -0.09, "parting_Al1–C3_Å": 1.99, "forming_C3–Ti15_Å": 4.43, "bonded": "Br to 1 Al (×3); Ti to 4 Al and 1 Ti; Br to 2 Al"}, "top": {"eV_against_the_top_on_the_structures_mesh": 0.0, "parting_Al1–C3_Å": 2.02, "forming_C3–Ti15_Å": 3.26, "bonded": "Br to 1 Al (×4); Ti to 4 Al and 1 Ti"}, "after": {"eV_against_the_top_on_the_structures_mesh": -0.13, "parting_Al1–C3_Å": 2.06, "forming_C3–Ti15_Å": 2.46, "bonded": "Br to 1 Al (×4); Ti to 4 Al and 1 Ti"}}, "at_the_top": {"bonds_to_the_slab_Å": {"Br2–Al(s)": [2.5], "Ti15–Ti(s)": [2.76], "Ti15–Al(s)": [2.95, 2.97, 3.02, 3.06], "Br16–Al(s)": [2.56], "Br17–Al(s)": [2.55], "Br18–Al(s)": [2.53]}, "own_bonds_Å": {"Al1–Br2": 2.66, "Al1–C3": 2.02, "Al1–C7": 1.97, "Al1–C11": 1.97, "Ti15–Br16": 2.57, "Ti15–Br17": 2.57, "Ti15–Br18": 2.57}, "bader_charge_e": -1.7, "bader_charges_e": {"Al1": 2.26, "Br2": -0.79, "C3": -0.67, "C7": -0.7, "C11": -0.7, "Ti15": 1.14, "Br16": -0.67, "Br17": -0.68, "Br18": -0.68}, "work_function_eV": {"clean": 4.3, "with_it": 4.89}, "d_band_centre_of_the_bonded_atoms_when_clean_eV": 1.23, "moment_of_the_cell_μB": 0.42, "largest_move_of_a_slab_atom_Å": 0.15, "wavenumbers_cm-1": "20i 22 38 40 47 53 66 79 88 94 97 104 107 109 117 118 122 137 144 148 172 185 189 206 213 261 286 491 566 574 584 608 644 691 705 739 1038 1162 1178 1373 1391 1393 1399 1403 1409 2866 2904 2925 2959 2968 2990 2995 3004 3006", "structure_Å": "Al1 0.00 0.00 3.93; Br2 1.73 1.50 2.56; C3 -1.79 0.33 3.04; H4 -2.55 -0.07 3.74; H5 -1.82 -0.25 2.10; H6 -2.01 1.39 2.85; C7 0.74 -1.81 3.64; H8 0.83 -2.03 2.56; H9 0.09 -2.58 4.08; H10 1.74 -1.92 4.08; C11 0.23 0.95 5.64; H12 -0.39 0.49 6.42; H13 -0.07 2.01 5.57; H14 1.27 0.92 5.99; Ti15 -4.34 -1.05 1.55; Br16 -6.34 -2.37 2.47; Br17 -5.36 1.08 2.57; Br18 -2.87 -2.91 2.53; Al(s) 2.23 1.13 0.15; Ti(s) -4.50 -1.04 -1.20; Al(s) -5.90 -3.18 0.08; Al(s) -3.12 1.14 -0.05; Al(s) -3.12 -3.26 0.04; Al(s) -5.89 1.14 0.07"}}, "doubts": ["Some of these results are doubtful; see the notes after them."], "notes_on_the_results": {"doubts": ["TiBr3* has a moment in r²SCAN+rVV10 that differs from rev-vdW-DF2's by over 2 μB, so that energy may include the slab's own magnetism.", "TiBr3* had the program's warning on its electronic state: unconfirmed state.", "The top has a moment in r²SCAN+rVV10 that differs from rev-vdW-DF2's by over 2 μB, so that energy may include the slab's own magnetism."]}, "run_times": ["a search for a fragment's poses with the learned potential PET-MAD (98 atoms): 577 s on 16 vCPUs (AMD EPYC).", "a search for a step's saddles with the learned potential PET-MAD (102 atoms): 2,232 s on 16 vCPUs (Intel Xeon).", "rev-vdW-DF2 search for a saddle and its ends in our DFT code, with the learned potential PET-MAD choosing the steps (102 atoms): 1,677 s on 16 vCPUs (AMD EPYC).", "rev-vdW-DF2 relaxation of a slab in our DFT code (84 atoms): 22 s on 16 vCPUs (AMD EPYC).", "rev-vdW-DF2 single point on a slab in our DFT code, with a search for lower electronic states, 2 runs (84 atoms): 15 to 220 s each on 16 vCPUs (AMD EPYC).", "r²SCAN+rVV10 single point on a slab in our DFT code, with a search for lower electronic states (84 atoms): 85 s on 16 vCPUs (AMD EPYC).", "optB88-vdW single point on a slab in our DFT code, with a search for lower electronic states (84 atoms): 29 s on 16 vCPUs (AMD EPYC).", "RPBE single point on a slab in our DFT code, with a search for lower electronic states (84 atoms): 21 s on 16 vCPUs (AMD EPYC).", "searches for saddles and their ends with a learned potential, and not DFT (102 atoms): 12 s on one shared H100.", "rev-vdW-DF2 single point on a slab in our DFT code, with a search for lower electronic states (102 atoms): 162 s on 32 vCPUs (AMD EPYC).", "r²SCAN+rVV10 single point on a slab in our DFT code, with a search for lower electronic states (102 atoms): 784 s on 32 vCPUs (Intel Xeon).", "optB88-vdW single point on a slab in our DFT code, with a search for lower electronic states (102 atoms): 194 s on 32 vCPUs (Intel Xeon).", "RPBE single point on a slab in our DFT code, with a search for lower electronic states (102 atoms): 100 s on 32 vCPUs (AMD EPYC).", "rev-vdW-DF2 force constants of an adsorbate by finite differences in our DFT code, 3 runs (102 atoms): 612 to 1,124 s each on 16 vCPUs (AMD EPYC, Intel Xeon)."]}